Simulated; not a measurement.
{"formula": "Ta5N6", "space_group": "P6_3/mcm", "property": "dilute substitutional solute", "of": {"solute": "Al"}, "method": {"name": "r²SCAN supercell, relaxed in a fixed cell and corrected for its strain", "program": "dft", "known_error": "In pure non-magnetic metals, plain r²SCAN missed 22 measured heats of solution by 0.13 eV on average and up to 0.5, 32 changes of volume by 0.6 Å³ and up to 3.8, with transition metals' the worst, and 18 bindings with a vacancy by 0.07 eV and up to 0.2, and all three heats at saturation were 0.3 to 0.7 eV too high; no compound was checked."}, "notes": ["One atom of Al took the place of one of Ta or N in a supercell of 88 atoms that repeats every 10.4 Å, and the atoms were relaxed in the fixed cell. Each of three unlike sites was calculated.", "An element's sites are numbered in the order in which the structure lists them.", "The values leave out spin–orbit coupling."], "values": {"replaces": "Ta", "site": ["Ta", "4d", "1/3", "2/3", 0], "heat_of_solution_from_its_element_eV": -2.5, "chemical_potential_of_the_replaced_atom_for_that_heat_from_its_element_eV": -1.7, "heat_of_solution_at_saturation_eV": -0.26, "change_of_volume_Å3_per_solute_atom": -3.9}, "structure": {"cell": {"a": 5.185, "c": 10.421}, "sites": [["Ta", "4d", "1/3", "2/3", 0], ["Ta", "6g", 0.3241, 0, 0.25], ["N", "12k", 0.3414, 0, 0.6214]], "relaxed_in": "r²SCAN", "starting_structure": "a measured one from the Crystallography Open Database"}, "ground_state": {"method": "r²SCAN", "program": "dft", "energy_above_hull_meV_per_atom": 18, "magnetic_order": "none"}, "notes_on_the_results": {"notes": ["Its heat of solution on Ta1 is −2.50 eV, counted from fcc Al (space group Fm-3m), so dissolving it gives off heat. By these energies the host can't form from its gas at 1000 K and 1 bar, so that is in the growth that needs the least of it, with a chemical potential, counted from the element at 0 K, of −1.70 eV for Ta, in equilibrium with solid TaN from the Materials Project and solid Ta₃N₅ from the Materials Project. The heat would be 0.20 eV on Ta2 and 1.99 eV on N. At saturation the heat on Ta1 is −0.26 eV, with chemical potentials, counted from the elements at 0 K, of −2.24 eV for Al and −1.70 eV for Ta, in equilibrium with solid TaN from the Materials Project, solid Ta₃N₅ from the Materials Project and solid AlN from the Materials Project. With little or no cost even then, it may dissolve far beyond the dilute limit, or form a compound that isn't listed.", "With the Al on Ta1, relaxing moves the nearest atoms: 6 N by 0.07 Å inwards. The Al stays on the site, and as nearest neighbours has 6 N at 2.05 Å. By the cell's stress and the host's bulk modulus, each atom of Al would shrink the crystal by 3.9 Å³, or 35% of a mean atom's volume. For the fixed cell's strain, 0.01 eV has been taken off its energy there. This state has no moments, and no run started with one on the solute.", "On Ta2 the Al would change the volume by −2.0 Å³, and has 6 N at 2.15 Å. On N it would change the volume by +1.5 Å³, ends 2.11 Å off the site, and has 5 N at 2.07 to 2.13 Å.", "No site between the atoms was calculated. Each cell was relaxed again after the Al had been pushed 0.3 Å off its place, so that no symmetry could hold it. That gained no more than 0.02 eV. A lower form may still have been missed. Zero-point motion and the entropy of vibrations are left out."]}, "run_times": {"this_property": ["Choice of a supercell: 2 s on 16 vCPUs (Intel Xeon).", "r²SCAN single point (22 atoms, 864 k-points): 8 s on 16 vCPUs (AMD EPYC 9R45).", "r²SCAN single point, 2 runs (22 atoms, 864 k-points): 18 to 36 s each on 4 vCPUs.", "r²SCAN relaxation in a fixed cell, 9 runs (88 atoms, 3×3×3 k-mesh): from 44 s (4 steps) to 2.9 min (16 steps) on 16 vCPUs, summing to 16 min.", "r²SCAN single point, 6 runs (88 atoms): from 90 s (3×3×3 k-mesh, spin-polarised) to 4.7 min (6×6×6 k-mesh) on 16 vCPUs (AMD EPYC), summing to 16 min.", "Together these used 8.6 vCPU-hours.", "Its runs, timed or not, include those on the perfect crystal, but not any shared ones behind its elements' energies and its competing phases."]}}